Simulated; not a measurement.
{"formula": "Mg4Ag3Ge", "space_group": "R-3m", "property": "relaxed structure and formation energy", "method": {"name": "r²SCAN", "program": "dft", "known_error": "On alloys and other crystals with few anions or none in our tests, it missed measured formation enthalpies by 0.05 eV per atom and volumes by 1.5% on average. Its competing phases and elements may have used any of our builds. Put on one zero, their energies agreed within 0.13 meV per atom in nine of ten, but about one magnetic run in fifty ended in another state."}, "notes": ["A learned potential took the relaxation's first steps, and DFT finished it. No distortion of lower symmetry was looked for, except any that an order of spins or orbitals brings, so the crystal may be unstable against one.", "The hull is built from a list of measured and predicted phases of these elements, in the same method. Most of those were relaxed by a learned potential and then loosely by DFT, which in a few left the potential's cell as it was.", "In our tests the cohesive energies of 22 transition metals missed by 0.4 eV per atom on average, and a compound carries its elements' errors in proportion.", "The states at the Fermi level are averaged over about 0.1 eV.", "A label such as Mg1 counts that element's sites, in the structure's order.", "The formation energy is relative to hcp Mg, fcc Ag and diamond Ge.", "Our list of phases has no other structure of this formula, so none was compared."], "structure": {"cell": {"a": 4.67, "c": 23.178}, "sites": [["Mg", "6c", 0, 0, 0.1244], ["Mg", "6c", 0, 0, 0.3758], ["Ag", "3a", 0, 0, 0], ["Ag", "6c", 0, 0, 0.2548], ["Ge", "3b", 0, 0, 0.5]], "relaxed_in": "r²SCAN", "before_relaxation": {"source": "a calculated one from the Alexandria database", "space_group": "R-3m", "cell": {"a": 4.731, "c": 23.149}, "sites": [["Mg", "6c", 0, 0, 0.1244], ["Mg", "6c", 0, 0, 0.375], ["Ag", "3a", 0, 0, 0], ["Ag", "6c", 0, 0, 0.2536], ["Ge", "3b", 0, 0, 0.5]]}}, "values": {"formation_energy_eV_per_atom": -0.171, "energy_above_hull_meV_per_atom": 73, "cohesive_energy_eV_per_atom": 2.59, "band_gap_eV": 0.0, "states_at_fermi_level_per_eV_per_atom": 0.29, "unenhanced_sommerfeld_coefficient_mJ_per_K2_per_mol_of_atoms": 0.69, "density_g_per_cm3": 5.61, "volume_Å3_per_atom": 18.24, "magnetic_order": "none", "dimensions_of_bonding": 3, "is_polar": false, "nearest_neighbours_Å": {"Mg–Ag": 2.81, "Mg–Ge": 2.87}, "neighbours": {"Mg1": "3 Ge at 2.87 Å, 5 Ag (1 at 2.88, 3 at 2.90 and 1 at 3.02 Å) and 6 Mg (3 at 3.30 and 3 at 3.33 Å)", "Mg2": "7 Ag (1 at 2.81, 3 at 2.82 and 3 at 2.87 Å), 1 Ge at 2.88 Å and 6 Mg (3 at 3.30 and 3 at 3.34 Å)", "Ag1": "8 Mg (6 at 2.87 and 2 at 2.88 Å) and 6 Ag at 3.25 Å", "Ag2": "8 Mg at 2.81 to 3.02 Å, 3 Ag at 3.25 Å and 3 Ge at 3.38 Å", "Ge": "8 Mg (6 at 2.87 and 2 at 2.88 Å) and 6 Ag at 3.38 Å"}, "lowest_mixture_of_other_formulas": [{"formula": "Mg2Ge", "space_group": "Fm-3m", "share_of_atoms": 0.375, "formation_energy_eV_per_atom": -0.351, "structure_is_from": "the Materials Project"}, {"formula": "MgAg", "space_group": "Pm-3m", "share_of_atoms": 0.375, "formation_energy_eV_per_atom": -0.211, "structure_is_from": "the Materials Project"}, {"formula": "MgAg3", "space_group": "Cmcm", "share_of_atoms": 0.25, "formation_energy_eV_per_atom": -0.13, "structure_is_by_analogy": true}], "energy_above_that_mixture_meV_per_atom": 73}, "notes_on_the_results": {"notes": ["The relaxed crystal is itself among the listed phases, one from Alexandria.", "No lower state came from starting with parallel spins."]}, "run_times": {"relaxation_and_ground_state": ["The learned potential PET-MAD, first guess at the structure, which DFT may not use (8 atoms): 14 s on 4 vCPUs (Intel Xeon).", "r²SCAN single point, 5 runs (8 atoms): from 7 s (256 k-points, light settings) to 13 s (784 k-points) on 4 vCPUs (AMD EPYC), summing to 52 s.", "r²SCAN relaxation (8 atoms, 256 k-points, 5 steps): 13 s on 4 vCPUs (AMD EPYC).", "r²SCAN single point with band energies (8 atoms, 338 k-points, bands at 154 k-points): 19 s on 4 vCPUs (AMD EPYC).", "Together these used 6.5 vCPU-minutes."]}}